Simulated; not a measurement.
{"formula": "NiSeO2", "space_group": "P1", "property": "electric field gradients and quadrupole couplings", "method": {"name": "r²SCAN+U (U = 2.4 eV on Ni)", "program": "our DFT code", "known_error": "In our tests on 74 crystals, none a known magnet or with a U, 83 quadrupole couplings lay typically 10% from the measured ones, but small ones can be far off, and in four salts with nearly degenerate d orbitals Fe's Mössbauer splittings were mostly 1.6 to 3 times too large."}, "notes": ["The gradients are for atoms at rest. Vzz is the tensor's principal value of largest size. A coupling is the size of eQVzz/h, for the isotope's tabulated quadrupole moment Q (Stone, IAEA, INDC(NDS)-0833, 2021). A site's number counts its element's sites in the structure's order.", "The gradients are those of the magnetic state, whose order, uneven filling of the orbitals or slight distortion can give a site a gradient or an asymmetry that the structure's symmetry forbids. Where it makes a site's atoms differ, the largest is given. An NQR line leaves out the hyperfine field of that order, which would split it.", "The remaining notes are on the crystal's structure and ground state.", "In our tests on oxides of divalent Mn or Ni, the gap in r²SCAN with a U was mostly too narrow, by up to 1.8 eV.", "r²SCAN+U can choose the wrong magnetic order, or give one to a crystal that really has none."], "caution": "Some of these results are doubtful; see the notes after them.", "values": {"sites": {"Ni1": {"Vzz_1e21_V_per_m2": 6.83, "asymmetry": 0.7, "isotope": "61Ni", "quadrupole_coupling_size_MHz": 26.8, "highest_NQR_line_MHz": 14.4}, "Ni2": {"Vzz_1e21_V_per_m2": -10.6, "asymmetry": 0.26, "isotope": "61Ni", "quadrupole_coupling_size_MHz": 41.4, "highest_NQR_line_MHz": 20.9}, "Se1": {"Vzz_1e21_V_per_m2": -34.1, "asymmetry": 0.18}, "Se2": {"Vzz_1e21_V_per_m2": 72.7, "asymmetry": 0.03}, "O1": {"Vzz_1e21_V_per_m2": 12.8, "asymmetry": 0.41, "Vzz_axis": "towards a neighbouring Se", "isotope": "17O", "quadrupole_coupling_size_MHz": 7.94, "highest_NQR_line_MHz": 2.31}, "O2": {"Vzz_1e21_V_per_m2": 13.5, "asymmetry": 0.28, "Vzz_axis": "towards a neighbouring Se", "isotope": "17O", "quadrupole_coupling_size_MHz": 8.34, "highest_NQR_line_MHz": 2.46}, "O3": {"Vzz_1e21_V_per_m2": 14.4, "asymmetry": 0.4, "Vzz_axis": "towards a neighbouring Se", "isotope": "17O", "quadrupole_coupling_size_MHz": 8.93, "highest_NQR_line_MHz": 2.6}, "O4": {"Vzz_1e21_V_per_m2": 13.6, "asymmetry": 0.81, "Vzz_axis": "towards a neighbouring Se", "isotope": "17O", "quadrupole_coupling_size_MHz": 8.41, "highest_NQR_line_MHz": 2.29}}}, "structure": {"cell": {"a": 3.483, "b": 5.271, "c": 6.291, "alpha": 88.37, "beta": 87.6, "gamma": 89.68}, "sites": [["Ni", "1a", 0, 0, 0], ["Ni", "1a", 0.2016, 0.5157, 0.1744], ["Se", "1a", -0.0317, 0.4747, 0.6913], ["Se", "1a", 0.5006, 1.0084, 0.2806], ["O", "1a", 0.1734, 0.6625, 0.8864], ["O", "1a", 0.1855, 0.195, 0.7503], ["O", "1a", 0.241, 0.5742, 0.4741], ["O", "1a", 0.7019, 0.309, 0.1421]], "relaxed_in": "r²SCAN+U (U = 2.4 eV on Ni)", "starting_structure": "a calculated one from the Alexandria database"}, "ground_state": {"method": "r²SCAN+U", "program": "our DFT code", "energy_above_hull_meV_per_atom": 320, "magnetic_order": "antiferromagnetic"}, "notes_on_the_results": {"notes": ["By Löwdin's projections, O2's p orbital along the axis of Vzz holds 1.42 electrons, and the two across it 1.80 each on average; O3's p orbital along the axis of Vzz holds 1.42 electrons, and the two across it 1.81 each on average; O4's p orbital along the axis of Vzz holds 1.42 electrons, and the two across it 1.80 each on average. These counts move charge from anions to cations, so they compare only between sites with like neighbours, and to about 0.03 electron. In our tests such counts followed large changes of a gradient, but not always those of about 10%.", "The gradient at Ni1 and Ni2 is less sure than the known error says. In our repeats of gradients over 0.3 × 10²¹ V/m² that passed our other checks, our DFT code's and VASP's sizes differed by over a quarter at 17 of 48 sites of Ni and 12 of 44 of Ir, against 4% of all others.", "Where the asymmetry is near 1, Vzz's sign and axis say little.", "The remaining notes are on the crystal's structure and ground state.", "The electrons with a U may settle in several states, and this is the lowest that a search found in this cell."]}, "run_times": {"this_property": ["Our DFT code, r²SCAN+U single point with electric field gradients (16 atoms, 192 k-points, spin-polarised): 1.7 min on 16 vCPUs (Intel Xeon).", "Our DFT code, r²SCAN+U single point (16 atoms, 192 k-points, spin-polarised): 94 s on 16 vCPUs (Intel Xeon).", "Together these used 52 vCPU-minutes."]}}